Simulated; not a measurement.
{"formula": "Zr8Ag", "space_group": "I4/mmm", "property": "optical response and colour of a metal", "method": {"name": "r²SCAN", "program": "dft", "known_error": "In our tests on 21 metals, its reflectance near 633 nm missed the measured one by 4 percentage points in the median, but by 19 to 28 in copper, TiN and AuAl₂, and in an earlier test by 38 in VN."}, "notes": ["The spectrum is that of independent particles, without local fields or spin–orbit coupling. The free electrons' damping isn't calculated, but taken as 0.1 eV. The transitions between bands are smeared by 0.1 eV, and their lifetimes, which would smooth peaks and dips, are left out.", "A reflectance is a flat surface's at normal incidence, and the colour is that of its mirror reflection in daylight. They and ε are means over polarisations. The film is free-standing and has that mean ε, and the sunlight is AM1.5G. The sphere is far smaller than the wavelength, and a value for a range is a mean over photon energy.", "The lowest plasmon is taken as the first energy at which ε₁ rises through zero with an ε₂ under 2, or under 5 if that zero is sharp. The strongest peak of energy loss can lie far higher. Over 8 eV ε₁ often grazes zero, so the plasmon can be many eV wide, and another zero could have counted. Its energy hasn't been tested against measurement."], "caution": "The crystal's structure or ground state is in some doubt; see the notes after the results.", "structure": {"cell": {"a": 11.021, "c": 3.311}, "sites": [["Zr", "8h", 0.3359, 0.3359, 0], ["Zr", "8i", 0.3337, 0, 0], ["Ag", "2a", 0, 0, 0]], "relaxed_in": "r²SCAN", "starting_structure": "a calculated one from the Alexandria database"}, "values": {"unscreened_plasma_energy_of_free_electrons_eV": 4.23, "least_unscreened_plasma_energy_over_polarisations_eV": 3.02, "polarisation_of_plasmon_and_onset": "along c", "lowest_plasmon_eV": 15.51, "interband_onset_eV": null, "reflectance_percent": {"450 nm": 53, "550 nm": 53, "633 nm": 58, "650 nm": 59}, "permittivity_at_633_nm": {"ε1": -5.1, "ε2": 16}, "interband_ε2": {"0.5 eV": 99, "0.75 eV": 68, "1 eV": 46, "1.25 eV": 30, "1.5 eV": 22, "2 eV": 16, "3 eV": 14, "5 eV": 8.1}, "plasmonic_quality_−ε1/ε2_at_633_nm": 0.32, "colour_CIELAB": {"L*": 79, "a*": 2, "b*": 1, "C*": 3}, "sunlight_absorbed_by_an_opaque_piece_percent": 34, "daylight_through_a_10_nm_film_percent": 27, "width_of_hyperbolic_range_eV": 0.0, "absorption_of_a_small_sphere_in_water_um2_per_um3": {"400 to 700 nm": 17, "700 to 1350 nm": 4.4}, "mean_interband_ε2_from_800_to_2500_nm": 49}, "ground_state": {"method": "r²SCAN", "program": "dft", "energy_above_hull_meV_per_atom": 114, "magnetic_order": "none"}, "notes_on_the_results": {"notes": ["The free electrons' plasma energy is 4.23 eV (3.0 across c and 5.9 along c). The plasmon is given for light polarised along c, where the crystal conducts best. With the transitions between bands, the lowest plasmon lies at 15.51 eV, where that polarisation's ε₁ rises through zero and ε₂, with the free electrons' part, is 0.53.", "For light polarised along c, the ε₂ of the transitions between bands is already over 1 at 0.3 eV, the lowest energy that is looked at, so no onset is given. A clear window, in which it stays under 1 just above the plasmon, is looked for only where the plasmon lies under 5 eV.", "At 633 nm, depending on the polarisation, it reflects 56% across c and 61% along c, a contrast of 5 points.", "The absorption of a small sphere of it in water has no strong, clear peak between 0.5 and 5 eV, but rises to 65 μm² per μm³ by 5 eV. The sphere's plasmon needs ε₁ near −3.5 and a small ε₂.", "The remaining notes are on the crystal's structure and ground state.", "In the search of magnetic orders, one start lost its moments as it relaxed, and ended about 14 meV per atom below the ground state that is given, in another structure. So the crystal has a lower form."]}, "run_times": {"this_property": ["r²SCAN single point with independent-particle optics (9 atoms, 375 k-points, 158 bands, k·p interpolation between the k-points): 85 s on 4 vCPUs (AMD EPYC)."]}}